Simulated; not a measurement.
{"property": "core-level binding energies and their shifts (XPS)", "molecule": "CrO2Cl2", "molecule_name": "dichlorodioxochromium", "structure_from": "One conformer of a single free molecule, which r²SCAN+rVV10 in our DFT code relaxed from the learned potential OrbMol's. Some such vapours are largely dimers, and some of these compounds may never have been made.", "series": ["Core levels of compounds of Cr, as free molecules, changing the ligands", "Core levels of the compounds MO2Cl2, as free molecules, changing the central atom M"], "definition": "A binding energy is the energy that takes one electron out of that atom's core shell, with the other electrons relaxed and the nuclei held, as in the main line of an X-ray photoelectron spectrum (XPS). It counts from the vacuum level. A shift is this line less the other, so that a positive one is a higher binding energy. Its initial-state part is the change in the depth of the shell's Kohn–Sham level without a hole, and its final-state part is the rest, which is negative where the hole is better screened. Satellites, multiplets and vibrations are left out.", "method": "Plane-wave PAW DFT in VASP 6.6.1, in r²SCAN, HSE06, RPBE and PBEsol, all on that one structure, with a cutoff of 450 eV, real-space projectors, Gaussian smearing of 0.05 eV and a cube 14 Å wide, with the Coulomb kernel cut off. The PAW files are Cr_sv, O and Cl_GW. Each energy is the difference of two self-consistent total energies, with and without the hole (ΔSCF). The hole is spherical and has no spin, and the rest of the core is frozen. The runs have no spin. The electron leaves the molecule. With a hole the bands' fillings are held, with few or no empty bands, so VASP's warnings of too few bands and of their order are expected. The energy is minimised until a step gains under 3 meV, or for at most 40 steps (twice, if those still gain over 30), in PBEsol from the ground state's orbitals, and then in each other functional from the last one's. That aims at the state which grows out of the ground state, though where the hole pulls an empty level down, electrons can drift into it. Charges are Bader's, from critic2, and count the hole's own. They're only a rough guide to a shift, since a hole makes its atom's basin swell, and the border between two atoms of one element moves easily.", "scale": "The calculation gives only differences, so each functional is made to match one measured line of each element, which no shift depends on: Cr 2p3/2 at 574.26 eV from the Fermi level in chromium (as given by NIST Technical Note 1289), with HSE06 made to match r²SCAN on Cr(CO)6 gas instead; O 1s at 539.9 eV in H2O gas (as given by Ozaki et al., 2016); Cl 2p3/2 at 207.39 eV in HCl gas (as given by Beach, 1985). ", "known_errors": "Our lab check was on free molecules. r²SCAN missed 90 measured shifts between two gases or two atoms of one by 0.14 eV on average, or 7% of their mean size (HSE06 by 0.16 eV, RPBE by 0.21 eV and PBEsol by 0.17 eV), and by 0.8 at most, and had the right sign in 86 of the 86 of 0.2 eV or more. That met our own marks. A transition metal's own line in a compound is less sure: r²SCAN missed 6 measured shifts of Ti, Cr, Fe and Co between gases by 0.45 eV on average, or 18% (HSE06 by 0.30 eV). The scale of Cr is set in a metallic crystal, and carries over to other materials less well. On such scales r²SCAN's binding energies of gases were off from measurements by -0.1 to +0.1 eV for Sn, -1.2 to -0.3 eV for Ti, -1.1 to -0.3 eV for Cr, +0.3 to +0.4 eV for Fe and +0.2 to +0.9 eV for Co (at most 0.3%), and no other element was tested. A distance between such a line and another element's has that error too, and shifts between like compounds should be surer. On the molecules by which we chose the PAW files, r²SCAN's shifts differed on average from those of all-electron PySCF, whose whole core relaxes, by 0.07 eV for Cr (1%; 2 molecules; 0.01 eV in the final-state part alone), 0.03 eV for O (2%; 8 molecules; 0.05 eV in the final-state part alone) and 0.09 eV for Cl (3%; 7 molecules; 0.03 eV in the final-state part alone). A line also depends on its structure: bonds 0.02 Å shorter moved one molecule's Hf 4f by 0.22 eV.", "second_code": "PySCF repeated the shifts on the same structures, also with a spherical hole that has no spin, but always in the line's own shell, and with the whole core relaxed. Its r²SCAN has all electrons, scalar relativity (X2C), and Dyall's triple-zeta basis, with its core functions on the hole's atom. That missed 84 of our check's measured shifts by 0.14 eV on average, or 7%, where VASP's r²SCAN missed them by 0.13.", "lines": [{"line": "Cr 2p3/2", "atom": "Cr1", "which_is": "Cr bonded to 2 O and 2 Cl", "atoms_like_it_with_itself": 1, "bond_lengths_ang": {"O": [1.55, 1.55], "Cl": [2.11, 2.11]}, "doubt": "The functionals differ by over 1 eV, which is far more than usual.", "binding_energy_eV": {"r²SCAN": 586.74, "HSE06": 587.61, "RPBE": 586.27, "PBEsol": 586.28}, "shifts": [{"from": "free Cr(CO)6's Cr bonded to 6 C", "eV": {"r²SCAN": 5.07, "HSE06": 5.95, "RPBE": 4.68, "PBEsol": 4.58}, "initial-state_part_in_r²SCAN_eV": 4.26, "final-state_part_in_r²SCAN_eV": 0.81}], "that_shift_in_PySCF": {"eV": {"r²SCAN": 5.12}}, "in_r²SCAN": {"bader_charge_without_and_with_the_hole_e": [1.95, 1.7]}}, {"line": "O 1s", "atom": "O2", "which_is": "O bonded to Cr", "atoms_like_it_with_itself": 2, "bond_lengths_ang": {"Cr": [1.55]}, "binding_energy_eV": {"r²SCAN": 538.75, "HSE06": 538.87, "RPBE": 538.58, "PBEsol": 538.8}, "shifts": [{"from": "free H2O's O bonded to 2 H", "eV": {"r²SCAN": -1.15, "HSE06": -1.03, "RPBE": -1.32, "PBEsol": -1.1}, "initial-state_part_in_r²SCAN_eV": 2.21, "final-state_part_in_r²SCAN_eV": -3.36}], "that_shift_in_PySCF": {"eV": {"r²SCAN": -1.12}}, "in_r²SCAN": {"bader_charge_without_and_with_the_hole_e": [-0.58, -0.39]}}, {"line": "Cl 2p3/2", "atom": "Cl3", "which_is": "Cl bonded to Cr", "atoms_like_it_with_itself": 2, "bond_lengths_ang": {"Cr": [2.11]}, "binding_energy_eV": {"r²SCAN": 206.48, "HSE06": 206.5, "RPBE": 206.37, "PBEsol": 206.51}, "shifts": [{"from": "free HCl's Cl bonded to H", "eV": {"r²SCAN": -0.91, "HSE06": -0.89, "RPBE": -1.02, "PBEsol": -0.88}, "initial-state_part_in_r²SCAN_eV": 0.73, "final-state_part_in_r²SCAN_eV": -1.64}], "that_shift_in_PySCF": {"eV": {"r²SCAN": -0.89}}, "in_r²SCAN": {"bader_charge_without_and_with_the_hole_e": [-0.39, 0.18]}}], "agreement_of_the_functionals": {"shifts_whose_sign_they_agree_on": 3, "shifts_whose_sign_they_disagree_on": 0, "their_mean_span": "0.60 eV, or 25% of the shifts' mean size"}, "structure": {"about": "In Å. The atoms with lines are numbered.", "atoms": ["Cr1 0.00 0.00 0.00", "O2 -1.38 0.66 0.30", "Cl3 1.33 1.46 -0.75", "O -0.19 -1.12 -1.07", "Cl 0.76 -0.85 1.77"]}, "run_times": ["a molecule's ground state and core hole in PySCF, in r²SCAN, 3 runs (5 atoms): 104 to 133 s each on 16 vCPUs (AMD EPYC, Intel Xeon)."]}